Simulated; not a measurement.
{"formula": "HfS2", "space_group": "P2_1/m", "property": "electric field gradients and quadrupole couplings", "method": {"name": "r²SCAN", "program": "dft", "known_error": "In our tests on 74 crystals, 83 quadrupole couplings of various elements lay typically 10% from the measured ones, and within 25% four times in five, though small ones can be far off."}, "notes": ["The gradients are for atoms at rest. Vzz is the tensor's principal value of largest size. A coupling is the size of eQVzz/h, for the isotope's tabulated quadrupole moment Q (Stone, IAEA, INDC(NDS)-0833, 2021). A site's number counts its element's sites in the structure's order.", "Spin–orbit coupling is left out, which can move the gradients at and beside Hf. In our tests it moved some heavy elements' by next to nothing, and Bi's in Bi₂Se₃ by over half.", "The remaining notes are on the crystal's structure and ground state.", "The gap in r²SCAN is typically 20 to 30% too narrow, by our tests."], "structure": {"cell": {"a": 5.064, "b": 3.813, "c": 6.559, "beta": 107.84}, "sites": [["Hf", "2e", 0.1412, 0.25, 0.274], ["S", "2e", 0.7253, 0.25, 0.4321], ["S", "2e", 0.7335, 0.25, 0.9334]], "relaxed_in": "r²SCAN", "starting_structure": "a calculated one from the Alexandria database"}, "values": {"sites": {"Hf": {"Vzz_1e21_V_per_m2": -11.0, "asymmetry": 0.51, "isotope": "177Hf", "quadrupole_coupling_size_MHz": 896, "highest_NQR_line_MHz": 187}, "S1": {"Vzz_1e21_V_per_m2": 0.98, "asymmetry": 0.16, "Vzz_axis": "along a", "isotope": "33S", "quadrupole_coupling_size_MHz": 1.65, "highest_NQR_line_MHz": 0.828}, "S2": {"Vzz_1e21_V_per_m2": -2.02, "asymmetry": 0.18, "Vzz_axis": "at 47° to its shortest bond (to Hf)", "isotope": "33S", "quadrupole_coupling_size_MHz": 3.39, "highest_NQR_line_MHz": 1.7}}}, "ground_state": {"method": "r²SCAN", "program": "dft", "energy_above_hull_meV_per_atom": 80, "magnetic_order": "none"}, "notes_on_the_results": {"notes": ["By Löwdin's projections, S1's p orbital along the axis of Vzz holds 1.56 electrons, and the two across it 1.57 each on average; S2's p orbital along the axis of Vzz holds 1.58 electrons, and the two across it 1.52 each on average. These counts move charge from anions to cations, so they compare only between sites with like neighbours, and to about 0.03 electron. In our tests an imbalance of under 0.2 electron followed the gradient poorly.", "The remaining notes are on the crystal's structure and ground state.", "The crystal lies 80 meV per atom above another structure of this formula, one from the Materials Project in space group P-3m1."]}, "run_times": {"this_property": ["r²SCAN single point with electric field gradients (6 atoms, 324 k-points): 8 s on 4 vCPUs (AMD EPYC).", "r²SCAN single point (6 atoms, 324 k-points): 12 s on 4 vCPUs (AMD EPYC).", "Together these used 80 vCPU-seconds."]}}